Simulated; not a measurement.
{"formula": "LuV0.5Mn0.5O3", "space_group": "Pnma", "property": "random alloy", "of": {"alloy": "LuV1-xMnxO3", "x": 0.5}, "method": {"name": "r²SCAN+U (U = 1.7 eV on Mn and 1 eV on V) on a special quasirandom cell of 80 atoms, at 0 K and without the entropy of mixing; the gap is HSE06's without spin–orbit coupling, from that cell's highest filled level to its lowest empty one", "program": "The DFT code, and icet 4.0 for the arrangement", "known_error": "In our tests on 44 magnetic insulators of 3d metals, HSE06 missed the measured gap, mostly an edge of absorption, by 0.7 eV on average, and was usually too wide."}, "notes": ["The gap is that of one small arrangement, whose outermost levels may lie on a few atoms, so it can differ in a larger cell.", "HSE06 can hold up the moments of an open d shell, and open a false gap in a compound that is really a metal, or make a real gap far too wide.", "r²SCAN+U can choose the wrong magnetic order for an end member, or give one to a crystal that really has none.", "The distances are means over each shared site's 6 nearest atoms.", "The formation energy is relative to hcp Lu (ferromagnetic in r²SCAN, unlike the real metal; the moments lower that metal by about 25 meV per Lu atom), Mn's fitted energy, V's fitted energy and O₂'s fitted energy."], "caution": "Some of these results are doubtful; see the notes after them.", "structure": {"cell": {"a": 5.654, "b": 7.478, "c": 5.201}, "sites": [["Lu", "4c", 0.0776, 0.25, 0.4794], [{"V": 0.5, "Mn": 0.5}, "4a", 0, 0, 0], ["O", "4c", 0.4515, 0.25, 0.6256], ["O", "8d", 0.1824, 0.5615, 0.6928]], "relaxed_in": "r²SCAN+U", "starting_structure": "one between the relaxed LuVO3 and LuMnO3, both begun in the structure of LuVO3, which is a calculated one from the Materials Project"}, "values": {"band_gap_eV": 1.48, "mixing_energy_meV_per_atom": 4.7, "interaction_parameter_eV_per_shared_site": 0.093, "formation_energy_eV_per_atom": -3.124, "net_spin_moment_μB_per_atom": 0.6, "mean_sizes_of_spin_moments_in_atomic_spheres_μB": {"Mn": 3.48, "V": 1.42}, "density_g_per_cm3": 8.33, "volume_Å3_per_atom": 11.0, "volume_above_vegards_law_percent": 0.1, "mean_nearest_neighbour_distances_Å": {"V–O": 2.01, "Mn–O": 2.04}}, "ground_state": {"method": "r²SCAN+U", "program": "dft", "energy_above_hull_meV_per_atom": 30}, "notes_on_the_results": {"notes": ["Those differ slightly, which adds to the error of any difference between the runs, and can by itself fail a check.", "Among measured and predicted phases the hull is of Lu2O3 (Ia-3), LuMnO3 (P6_3cm), MnV2O4 (I4_1/a) and LuVO4 (I4_1/amd), and lies 25 meV per atom below the end members in this structure, from which the mixing energy is taken.", "The cell's spins were started in the ferromagnetic order that was found for LuMnO3, but any on V as they lie in LuVO3, with its ions' orbitals filled as in the end members. No other start was tried, so a lower state may exist, and a real alloy's spins may be disordered. The mixing energy is taken from each end member's own lowest state, which for LuVO3 is ferromagnetic.", "The structure is the supercell's average, in LuVO3's symmetry, and the atoms lie up to 0.16 Å from its sites. A learned potential took the relaxation's first steps, and DFT finished it.", "Another structure of this formula, one from OQMD in space group P2_1/c, lies 3 meV per atom above the crystal, which counts as a tie, and has nearly the same volume."]}, "run_times": {"this_property": ["r²SCAN+U single point, 14 runs (20 atoms): from 8 s (24 k-points, spin-polarised, light settings) to 52 s (180 k-points, spin-polarised) on 4 vCPUs, summing to 6.1 min.", "r²SCAN+U single point, 17 runs (spin-polarised): from 15 s (20 atoms, 54 k-points, light settings) to 63 s (40 atoms, 96 k-points) on 16 vCPUs (AMD EPYC), summing to 8.3 min.", "r²SCAN+U search for the lowest filling of the orbitals, 4 runs (20 atoms, 18 k-points, spin-polarised, light settings): 22 s to 14 min each on 4 vCPUs, summing to 16 min.", "r²SCAN+U relaxation (20 atoms, 90 k-points, spin-polarised, 9 steps): 2.0 min on 4 vCPUs (AMD EPYC 9R45).", "r²SCAN+U relaxation, 2 runs (spin-polarised, 4 steps): 45 s (20 atoms, 192 k-points) and 65 s (40 atoms, 3×3×3 k-mesh) on 16 vCPUs (AMD EPYC).", "r²SCAN+U single point with band energies, 3 runs (20 atoms, 192 k-points, spin-polarised): from 30 s (bands at 7 k-points) to 2.5 min (bands at 74 k-points) on 4 vCPUs, summing to 4.3 min.", "The learned potential PET-OMat, first guess at the structure, which DFT may not use (20 atoms): 12 s on 4 vCPUs (Intel Xeon).", "r²SCAN+U single point, 8 runs (20 atoms, spin-polarised): from 14 s (24 k-points, light settings) to 33 s (96 k-points, light settings) on 4 vCPUs (AMD EPYC), summing to 3.4 min.", "r²SCAN+U single point, 24 runs (spin-polarised): from 11 s (20 atoms, 96 k-points, light settings) to 15 min (80 atoms, 48 k-points) on 16 vCPUs, summing to 25 min.", "r²SCAN+U relaxation, 5 runs (spin-polarised): from 28 s (20 atoms, 96 k-points, 6 steps) to 39 min (80 atoms, 48 k-points, 12 steps) on 16 vCPUs (AMD EPYC), summing to 54 min.", "r²SCAN+U single point with band energies, 7 runs (spin-polarised): from 17 s (20 atoms, 192 k-points, bands at 11 k-points) to 22 min (80 atoms, 48 k-points, bands at 60 k-points) on 16 vCPUs (AMD EPYC), summing to 83 min.", "The learned potential PET-OMat, relaxations of the shaken end members, with the choice of their supercell (80 atoms): 30 s on 4 vCPUs (Intel Xeon).", "icet and the learned potential PET-OMat, search for a special quasirandom structure, and its relaxation to start DFT from (80 atoms): 42 s on 4 vCPUs (Intel Xeon).", "r²SCAN+U relaxation, unconverged, 2 runs (80 atoms, 3×3×3 k-mesh, spin-polarised): 23 min (7 steps) and 25 min (6 steps) on 16 vCPUs (AMD EPYC).", "r²SCAN+U single point with band energies, 3 runs (80 atoms, 48 k-points, spin-polarised): from 3.2 h (bands at 52 k-points) to 3.9 h (bands at 60 k-points) on 16 vCPUs (AMD EPYC), summing to 11 h.", "HSE06 single point with band energies (80 atoms, 8 k-points, bands at 3 k-points, spin-polarised): 9.5 min on 32 vCPUs (AMD EPYC).", "Together these used 241 vCPU-hours.", "Its runs, timed or not, include those on its pure end members."]}}